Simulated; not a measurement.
{"formula": "Sr2CeUO6", "space_group": "P2_1/c", "property": "band gap", "method": {"name": "HSE06, without phonons or spin–orbit coupling", "program": "dft", "known_error": "We have no test on such magnets, and in our tests on four magnetic dioxides of actinides HSE06 missed the measured gap by 0.3 eV on average."}, "notes": ["The least direct gap is taken within one spin.", "Spin–orbit coupling, which is left out, splits a partly filled f shell, and may change this gap markedly.", "Coordinates of k are in the reciprocal axes of the conventional cell.", "The remaining notes are on the crystal's structure and ground state.", "The ground state's moments on uranium are the spins alone, without the orbital moments that spin–orbit coupling brings. The real moments on uranium, and their order, may be quite different, or they may vanish.", "r²SCAN+U can choose the wrong magnetic order, or give one to a crystal that really has none."], "structure": {"cell": {"a": 6.026, "b": 6.212, "c": 10.532, "beta": 124.87}, "sites": [["Sr", "4e", 0.2616, 0.0484, 0.7478], ["Ce", "2a", 0, 0, 0], ["U", "2d", 0.5, 0, 0.5], ["O", "4e", 0.1516, 0.0506, 0.2639], ["O", "4e", 0.2665, 0.6876, 0.0552], ["O", "4e", 0.3805, 0.214, 0.0661]], "relaxed_in": "r²SCAN+U (U = 1 eV on Ce and 1 eV on uranium)", "starting_structure": "a calculated one from the Alexandria database"}, "values": {"band_gap_eV": 2.82, "gap_type": "between opposite spins", "valence_top_at": "Γ", "conduction_bottom_at": "zone-boundary point k = (0, 0.5, 0.5)", "least_direct_gap_eV": 3.06, "least_direct_gap_at": "zone-boundary point k = (0.5, 0, 0)", "band_gap_with_spin_orbit_eV": null, "sizes_of_the_largest_moments_within_atomic_spheres_μB": {"Ce": 0.94, "U": 0.88}}, "ground_state": {"method": "r²SCAN+U", "program": "dft", "energy_above_hull_meV_per_atom": 0, "band_gap_eV": 1.12, "band_gap_with_spin_orbit_eV": 0.98, "magnetic_order": "ferrimagnetic"}, "notes_on_the_results": {"notes": ["The valence top is in the spin of the positive moments, and the conduction bottom in the other.", "HSE06 with spin–orbit coupling isn't set up here for magnets. The change that the coupling makes in r²SCAN+U would leave a gap of 2.68 eV, but what it does to this partly filled shell there needn't hold in HSE06."]}, "run_times": {"this_property": ["HSE06 single point with band energies, 2 runs (20 atoms, 24 k-points, bands at 5 k-points, spin-polarised): 6.9 to 11 min each on 16 vCPUs (Intel Xeon).", "PBEsol+U single point, 2 runs (20 atoms, 8 k-points, spin-polarised): 33 to 84 s each on 4 vCPUs (Intel Xeon).", "PBEsol+U search for the lowest filling of the orbitals (20 atoms, 8 k-points, spin-polarised, light settings): 1.7 min on 4 vCPUs (Intel Xeon).", "Together these used 4.9 vCPU-hours."]}}